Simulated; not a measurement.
{"material": "amorphous C₇₇Si₁₇N₆ at 2.705 g/cm³", "family": "covalent amorphous films", "design": {"base": "C", "second": "Si", "second_percent": 17, "third": "N", "third_percent": 6, "fourth": null, "fourth_percent": 0, "packing": 88}, "nominal_atomic_percent": {"C": 77.0, "N": 6.0, "Si": 17.0}, "method": "One cell of this glass, which learned potentials quenched from the melt and DFT then relaxed. One cell's values scatter about the glass's. Springs hindered gas molecules from forming while it was hot, and where there is Si they also hinder any O from bonding to C or H. The density is an input. So fast a quench leaves far more dangling bonds than a real film has, and the composition may really crystallise or unmix. VASP then calculated the cells in r²SCAN+rVV10 at one k-point, without spin. A learned potential proposes how the ions follow a strain or a field, and directions in which it slides are pinned. That can leave one cell's modulus a fifth too high. The moduli are Voigt's averages, an upper bound. Neighbours are counted within 0.4 Å of the sum of their covalent radii but not across four-membered rings, and their means are over the atoms other than hydrogen. The mean bond length averages each kind of bond's median, and leaves out bonds to hydrogen. The formation energy is from the elements' crystals and molecules, with no correction. The electrons' responses are plain r²SCAN's. The spectrum is of independent electrons on a finer mesh, with the empty bands raised by HSE06's shift. The index is at 633 nm, from ε∞ in a finite field, with that spectrum's dispersion.", "check_against_measurements": {"summary": "Against measurements on deposited films, at their measured densities, this method's mean error, and its root-mean-square error in a change, were: Young's modulus 15% high and 31% (9 cases, and 4 with no value); index 31% high and 76% (10 cases, and 7 with no value); dielectric constant κ 4% low and 23% (13 cases, and 1 with no value). Over amorphous materials of all sorts, they were 1% high and 2% for 50 bond lengths, and 1% high and 13% for 53 coordination numbers. The index did no better than predicting no change. No formation energy or thermal conductivity was compared.", "properties": {"Young's modulus": {"bar": "missed, with an error in a change of 31%, against a bar of 22% and 143% for predicting no change", "least_change_taken_as_resolved": "37%"}, "dielectric constant κ": {"bar": "missed, with an error in a change of 23%, against a bar of 15% and 40% for predicting no change", "least_change_taken_as_resolved": "27%"}, "mean bond length": {"bar": "missed, with an error in a change of 2.7% among films, against a bar of 2% and 22% for predicting no change", "least_change_taken_as_resolved": "4%"}, "mean coordination number": {"bar": "missed, with an error in a change of 13% (15% among films), against a bar of 10% and 69% for predicting no change", "least_change_taken_as_resolved": "17%"}}, "failed": {"refractive index": "an error in a change of 76%, against a bar of 3.5% and 18% for predicting no change"}}, "caution": "Some of these results are doubtful; see the notes after them.", "atoms_in_the_cell": {"C": 77, "N": 6, "Si": 17}, "density_g_per_cm3": 2.705, "youngs_modulus_gpa": 312.885, "mean_coordination": 3.42, "mean_bond_length_angstrom": 1.625, "formation_energy_ev_per_atom": 0.463, "pressure_gpa": 0.142, "bulk_modulus_gpa": 194.437, "shear_modulus_gpa": 127.003, "hse06_gap_between_levels_at_gamma_ev": 0.247, "failures": ["It gave no response to a field. Its gap in r²SCAN is under 0.25 eV, which is too narrow for a finite field."], "structure_from_the_learned_potential": {"cubic_cell_side_angstrom": 9.699, "positions_angstrom": {"C": [[6.7, 7.148, 6.476], [8.944, 9.032, 4.324], [3.767, 4.446, 7.634], [5.958, 3.2, 5.489], [1.477, 7.215, 6.786], [1.346, 5.589, 4.949], [7.933, 1.527, 3.105], [2.149, 0.218, 2.858], [7.135, 2.0, 6.792], [1.029, 6.002, 6.225], [8.578, 3.937, 3.903], [1.979, 8.467, 2.604], [1.43, 6.3, 1.494], [3.011, 1.028, 2.127], [4.248, 3.094, 1.811], [4.384, 8.692, 4.96], [8.198, 0.353, 2.304], [9.016, 0.313, 7.104], [2.964, 7.926, 4.915], [3.268, 4.011, 5.108], [4.952, 2.028, 5.361], [5.051, 9.505, 3.904], [7.343, 6.774, 3.855], [7.277, 2.44, 5.28], [6.166, 4.395, 9.613], [3.227, 9.117, 8.525], [1.801, 5.451, 0.4], [1.342, 1.508, 6.212], [0.952, 7.489, 8.098], [9.024, 3.689, 1.854], [4.463, 4.576, 1.809], [0.066, 4.534, 2.962], [4.997, 5.238, 0.588], [8.055, 4.264, 6.453], [4.86, 7.623, 2.341], [8.212, 8.871, 6.739], [0.3, 0.218, 4.696], [0.214, 0.718, 5.996], [7.341, 7.362, 5.201], [8.26, 3.601, 5.267], [3.377, 8.825, 7.094], [4.485, 6.668, 3.304], [3.456, 2.435, 5.509], [4.483, 9.213, 6.339], [6.712, 3.557, 6.889], [3.664, 4.982, 6.273], [1.25, 6.511, 3.831], [4.348, 0.239, 9.086], [1.089, 4.323, 9.631], [1.953, 7.701, 3.814], [4.498, 6.131, 5.943], [7.612, 6.801, 1.271], [4.557, 1.631, 8.365], [5.116, 9.004, 2.606], [6.982, 1.505, 4.202], [5.611, 6.273, 6.774], [0.298, 4.093, 8.551], [1.595, 0.711, 4.111], [8.251, 8.435, 5.4], [4.251, 7.083, 4.744], [0.705, 5.899, 2.678], [7.3, 1.121, 9.098], [1.892, 4.321, 4.569], [1.371, 3.873, 3.383], [5.653, 4.162, 4.456], [2.512, 8.001, 6.298], [7.227, 8.104, 7.501], [4.253, 5.284, 2.99], [1.922, 7.67, 1.434], [4.364, 4.4, 4.152], [3.083, 2.441, 2.248], [8.384, 8.818, 2.991], [5.639, 1.09, 4.337], [8.413, 2.836, 2.923], [7.868, 7.456, 2.71], [8.179, 1.495, 7.763], [2.231, 1.547, 5.114]], "N": [[9.236, 8.862, 0.007], [9.504, 6.654, 8.395], [5.21, 2.16, 1.339], [1.835, 3.051, 2.427], [1.568, 2.084, 7.429], [0.3, 1.6, 0.17]], "Si": [[0.067, 2.356, 8.311], [0.75, 2.954, 1.08], [5.919, 2.45, 9.479], [5.442, 1.032, 6.813], [7.513, 4.851, 1.261], [9.431, 5.262, 7.319], [8.599, 0.598, 0.596], [6.133, 8.986, 8.884], [8.386, 7.46, 9.372], [2.483, 7.672, 9.353], [4.538, 0.527, 1.308], [3.446, 5.585, 9.181], [0.649, 9.286, 8.454], [5.721, 7.077, 0.807], [3.248, 2.633, 7.457], [5.718, 4.737, 7.848], [6.955, 4.996, 3.476]]}}, "structure_relaxed_by_dft": {"cubic_cell_side_angstrom": 9.699, "positions_angstrom": {"C": [[6.706, 7.131, 6.521], [8.923, 9.036, 4.346], [3.77, 4.438, 7.625], [5.972, 3.188, 5.474], [1.498, 7.233, 6.784], [1.382, 5.609, 4.949], [7.948, 1.544, 3.094], [2.144, 0.212, 2.825], [7.138, 1.982, 6.79], [1.055, 6.014, 6.229], [8.58, 3.971, 3.909], [2.001, 8.47, 2.576], [1.463, 6.267, 1.515], [2.988, 1.029, 2.093], [4.232, 3.099, 1.801], [4.362, 8.696, 4.958], [8.202, 0.369, 2.305], [9.064, 0.286, 7.146], [2.999, 7.94, 4.894], [3.259, 4.002, 5.087], [4.949, 2.02, 5.36], [5.038, 9.514, 3.9], [7.335, 6.776, 3.886], [7.28, 2.443, 5.278], [6.154, 4.414, 9.62], [3.123, 9.186, 8.523], [1.807, 5.4, 0.43], [1.328, 1.507, 6.193], [1.006, 7.502, 8.128], [8.997, 3.709, 1.838], [4.448, 4.583, 1.8], [0.062, 4.534, 2.972], [4.966, 5.249, 0.566], [8.076, 4.263, 6.469], [4.822, 7.63, 2.349], [8.247, 8.841, 6.79], [0.328, 0.164, 4.7], [0.245, 0.679, 6.02], [7.317, 7.375, 5.228], [8.279, 3.614, 5.274], [3.33, 8.884, 7.082], [4.491, 6.668, 3.308], [3.447, 2.431, 5.5], [4.46, 9.23, 6.35], [6.71, 3.539, 6.895], [3.674, 4.984, 6.248], [1.265, 6.534, 3.839], [4.323, 0.256, 9.075], [1.105, 4.275, 9.657], [1.968, 7.728, 3.808], [4.52, 6.106, 5.932], [7.57, 6.864, 1.259], [4.54, 1.666, 8.377], [5.091, 9.004, 2.604], [6.985, 1.506, 4.18], [5.602, 6.285, 6.807], [0.316, 4.084, 8.573], [1.594, 0.687, 4.097], [8.235, 8.441, 5.444], [4.257, 7.052, 4.745], [0.684, 5.925, 2.695], [7.302, 1.135, 9.084], [1.88, 4.31, 4.571], [1.354, 3.856, 3.392], [5.654, 4.135, 4.422], [2.503, 8.03, 6.279], [7.283, 8.056, 7.58], [4.272, 5.268, 2.976], [1.995, 7.635, 1.431], [4.364, 4.364, 4.12], [3.074, 2.444, 2.234], [8.363, 8.83, 3.009], [5.636, 1.093, 4.31], [8.41, 2.856, 2.923], [7.846, 7.482, 2.729], [8.17, 1.478, 7.766], [2.224, 1.545, 5.094]], "N": [[9.284, 8.861, 0.031], [9.541, 6.65, 8.404], [5.222, 2.172, 1.345], [1.819, 3.037, 2.44], [1.543, 2.117, 7.404], [0.301, 1.571, 0.16]], "Si": [[0.053, 2.356, 8.301], [0.727, 2.921, 1.094], [5.914, 2.461, 9.475], [5.431, 1.045, 6.84], [7.504, 4.893, 1.252], [9.471, 5.265, 7.333], [8.584, 0.589, 0.589], [6.046, 8.966, 8.836], [8.41, 7.476, 9.362], [2.52, 7.647, 9.331], [4.533, 0.53, 1.297], [3.419, 5.55, 9.162], [0.732, 9.313, 8.506], [5.673, 7.084, 0.806], [3.239, 2.641, 7.46], [5.694, 4.72, 7.857], [6.972, 5.006, 3.499]]}}, "notes_on_the_results": {"known_limit": "A later test found that the cells of amorphous C₇₇Si₁₇N₆ at 2.705 g/cm³ (a packing of 88) have partly unmixed. On average, C is 95% of the atoms in a cell's richer half and 55% in the other, where a random mix would give about 84% and 70%. The means over the cells may therefore depend on their size, and needn't be a uniform film's. "}, "run_times": ["melt and quenches on learned NEPs in LAMMPS, and an anneal on PET-MAD-S 1.6, 6 runs (100 atoms): 4,160 to 6,567 s each on 4 vCPUs (AMD EPYC, Intel Xeon).", "r²SCAN+rVV10 relaxation in VASP, 4 runs (100 atoms): 226 to 624 s each on 16 vCPUs (AMD EPYC, Intel Xeon).", "a step, with no result, 4 runs: 31 to 5,504 s each on 16 vCPUs (AMD EPYC).", "r²SCAN+rVV10 elastic constants in VASP, 4 runs (100 atoms): 557 to 746 s each on 16 vCPUs (AMD EPYC).", "HSE06 levels in VASP, 4 runs (100 atoms): 64 to 517 s each on 16 vCPUs (AMD EPYC, Intel Xeon).", "r²SCAN optical spectrum in VASP, 4 runs (100 atoms): 173 to 425 s each on 16 vCPUs (AMD EPYC, Intel Xeon)."]}